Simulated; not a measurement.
{"material": "amorphous Sn₆₆Si₂₇Zn₇ oxide", "nominal_atomic_percent": {"O": 65.87, "Si": 9.22, "Sn": 22.53, "Zn": 2.39}, "how_its_cells_were_made": "The learned potential PET-MAD-S 1.6 cooled 6 melts of about 98 atoms (starting temperature 3700 to 4100 K) at 81 to 90 K/ps, with its pressure corrected to DFT's, to 45% of their starting temperature, and then to 300 K in a few ps. VASP, in r²SCAN+rVV10 without spin, then relaxed each glass's atoms and volume at 0 K. Springs kept the hot anions from pairing. So fast a quench leaves more disorder than a real glass has, and the composition may really crystallise or unmix.", "cell": "Number 6 of 6. One cell's values scatter about the glass's.", "atoms_in_the_cell": {"O": 64, "Si": 9, "Sn": 22, "Zn": 2}, "structure": {"method": "A learned potential's quench, last relaxed in r²SCAN+rVV10 by our DFT code.", "cubic_cell_side_angstrom": 10.741, "positions_angstrom": {"O": [[4.89, 2.1, 1.3], [5.79, 9.14, 4.22], [1.22, 2.57, 9.35], [4.46, 4.56, 0.92], [4.56, 4.1, 5.53], [8.14, 8.66, 9.21], [4.14, 9.92, 5.95], [2.77, 7.79, 10.04], [2.55, 6.38, 2.77], [8.59, 2.88, 8.3], [10.36, 8.64, 0.33], [6.22, 0.34, 10.61], [0.65, 1.84, 3.65], [2.38, 9.08, 3.08], [7.49, 5.84, 0.17], [1.15, 10.49, 9.13], [5.85, 2.8, 9.2], [4.46, 6.05, 9.83], [5.81, 2.25, 3.79], [5.4, 8.34, 10.01], [6.43, 6.55, 5.55], [2.53, 0.94, 7.15], [6.65, 8.96, 7.1], [4.47, 10.42, 8.52], [4.41, 7.73, 2.01], [6.23, 4.77, 3.58], [1.29, 4.96, 8.32], [0.26, 4.81, 3.75], [3.48, 0.15, 0.25], [2.35, 2.75, 0.99], [3.74, 3.72, 3.15], [7.02, 7.03, 2.86], [0.08, 8.18, 7.77], [4.94, 1.48, 6.49], [10.06, 6.05, 9.69], [9.14, 2.08, 5.16], [0.8, 0.29, 1.34], [3.32, 0.92, 3.83], [7.15, 3.33, 0.51], [8.65, 6.58, 7.38], [9.91, 3.47, 0.31], [4.16, 7.59, 7.63], [7.11, 0.55, 5.13], [9.41, 10.59, 7.24], [8.66, 3.46, 3.02], [9.56, 6.15, 1.95], [1.83, 3.91, 5.61], [7.05, 3.23, 6.22], [6.35, 5.07, 8.12], [3.74, 7.34, 4.76], [0.05, 7.37, 4.12], [0.33, 2.04, 6.78], [3.61, 3.58, 8.24], [10.0, 4.59, 6.51], [7.89, 8.84, 1.14], [0.78, 9.82, 5.37], [5.29, 10.47, 2.19], [8.62, 5.79, 4.41], [7.15, 0.68, 8.28], [10.35, 9.81, 3.17], [9.16, 0.73, 10.42], [8.05, 0.44, 2.31], [8.98, 8.73, 5.3], [1.61, 5.47, 0.62]], "Si": [[10.37, 8.92, 4.53], [3.77, 3.2, 1.57], [7.03, 6.09, 4.14], [4.21, 7.57, 9.21], [9.99, 6.07, 3.55], [4.03, 0.3, 7.14], [3.26, 7.78, 3.3], [5.12, 3.71, 4.1], [4.92, 0.56, 0.83]], "Sn": [[6.26, 8.72, 2.31], [0.66, 0.07, 7.18], [8.13, 1.41, 6.74], [5.18, 8.08, 5.95], [3.31, 6.34, 0.82], [0.06, 3.16, 4.97], [6.31, 9.75, 9.0], [8.81, 7.41, 10.72], [8.59, 4.45, 1.35], [1.56, 0.15, 3.33], [10.62, 6.2, 7.7], [5.27, 3.36, 7.26], [1.8, 1.09, 10.58], [8.1, 4.62, 7.21], [7.85, 1.8, 3.64], [1.92, 3.11, 7.45], [7.64, 1.86, 9.9], [0.64, 4.36, 10.18], [5.93, 4.63, 10.12], [5.1, 0.33, 4.44], [8.67, 8.63, 7.24], [9.53, 10.32, 1.27]], "Zn": [[2.31, 4.96, 4.06], [1.03, 8.64, 9.73]]}}, "density": {"method": "The volume that VASP's r²SCAN+rVV10 gave after the learned potential's quench.", "known_error": "It was 4% from the measured density (root mean square) in 45 oxide glasses and dense films.", "g_per_cm3": 5.39}, "thermal_conductivity": {"method": "Calculated by the harmonic theory of Allen and Feldman, in r²SCAN+rVV10 without spin, by our plane-wave PAW DFT code. That relaxed the cell's atoms again at its volume, to 0.003 eV/Å, and found its force constants by perturbation theory, at 500 eV and Γ. They were interpolated to 4×4×4 wavevectors, with the long-ranged forces of the Born charges. A mode's diffusivity sums its couplings to the others by the heat flux, and we gave that sum's delta function a Gaussian's standard deviation of 1.3 meV, which is four spacings of the lower half of the modes. The modes have Bose–Einstein statistics, and the structure is frozen at every temperature. Anharmonicity, the long free paths of sound waves, any electrons' heat and a film's interfaces are left out.", "known_error": "It usually reads low, and it failed its check on films. For about 55 bulk oxide glasses at room temperature, it gave a median 0.8 of the measured value, and 0.65 to 1.1 for eight in ten. About a quarter of those were measured as diffusivities, which we multiplied by our own heat capacities. For 19 oxide and nitride films the median was 0.8 too, but that range was 0.5 to 1.6, and it predicted the changes between one laboratory's films no better than assuming none. In–Zn and In–Ga–Zn oxides read 0.45 to 0.75, and no oxide of Hf or Zr could be checked. Other temperatures are nearly unchecked, and the cold values can be much lower still, as Si₃N₄'s was at 100 K.", "at_300_k_w_per_m_k": 0.698, "along_x_y_and_z_at_300_k_w_per_m_k": [0.676, 0.762, 0.655], "by_temperature_w_per_m_k": {"100 K": 0.399, "150 K": 0.522, "200 K": 0.602, "250 K": 0.658, "300 K": 0.698, "400 K": 0.748, "500 K": 0.776, "600 K": 0.794}}, "dielectric_response": {"method": "Perturbation theory in r²SCAN+rVV10 by our DFT code, on a shifted 2×2×2 mesh, with the ions' part from the harmonic modes at Γ. One soft mode can dominate that part in a cell.", "known_error": "These weren't themselves checked against measurements. In 356 oxide cells both constants were a median 2% above those of a method in VASP, whose static constant erred by about 25% against measured oxides. That one was 1.6 to 1.8 times too high for five of nine films with much La or Zr, and only 0.4 to 0.6 of the four highest measured constants, those of Nb₂O₅, SrTa₂O₆, LaLuO₃ and a bismuth borate.", "electronic_dielectric_constant": 3.66, "static_dielectric_constant": 10.9, "mean_born_charges_e": {"O": -1.93, "Si": 3.36, "Sn": 4.03, "Zn": 2.35}}, "run_times": ["r²SCAN+rVV10 relaxation, perturbation theory with a field and Allen–Feldman sums in our DFT code (97 atoms): 486 s on 16 vCPUs (AMD EPYC)."]}